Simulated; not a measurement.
{"formula": "GdCo2Ge2", "space_group": "I4/mmm", "property": "Mössbauer parameters", "of": {"nucleus": "155Gd"}, "method": {"name": "r²SCAN", "program": "dft", "known_error": "In our tests its isomer shifts missed 17 measured ones by 0.02 mm/s on average, of a range of 0.7."}, "notes": ["The parameters are for atoms at rest. Velocities are for the γ ray of 86.5 keV. The coupling is eQVzz, for the ground level's tabulated quadrupole moment Q of +1270 mb (Stone, IAEA, INDC(NDS)-0833, 2021).", "The isomer shift is against a source in SmPd₃, from the density at the nucleus by a straight line that is fitted to the measured shifts of 17 sites. Thirteen of those sites are in closely related silicides, and none is in an oxide. In our tests on three metals, Vzz was 0.4 to 1.6 times the measured one.", "Spin–orbit coupling is left out, which can move the gradients at and beside Gd. In our tests it moved some heavy elements' by next to nothing, and Bi's in Bi₂Se₃ by over half.", "The gradients are those of the magnetic state, whose order, uneven filling of the orbitals or slight distortion can give a site a gradient or an asymmetry that the structure's symmetry forbids.", "The remaining notes are on the crystal's structure and ground state.", "r²SCAN puts the magnetic metals Cr, Fe and Co too low in energy beside many of their compounds, so one that has been made can seem unstable, most of all where that element is among its competing phases.", "r²SCAN can choose the wrong magnetic order in a metal."], "values": {"sites": {"Gd": {"isomer_shift_mm_per_s": 0.55, "quadrupole_coupling_mm_per_s": -1.99, "Vzz_1e21_V_per_m2": -4.53, "asymmetry": 0, "Vzz_axis": "along c"}}}, "structure": {"cell": {"a": 3.937, "c": 10.142}, "sites": [["Gd", "2a", 0, 0, 0], ["Co", "4d", 0, 0.5, 0.25], ["Ge", "4e", 0, 0, 0.3706]], "relaxed_in": "r²SCAN", "starting_structure": "a calculated one from the Materials Project"}, "ground_state": {"method": "r²SCAN", "program": "dft", "energy_above_hull_meV_per_atom": 11, "magnetic_order": "antiferromagnetic", "kind_of_order_is_decided_in_this_method": false}, "notes_on_the_results": {"notes": ["No hyperfine field is given, since in our tests at Eu and Gd its contact part was 3 to 8 times the whole measured field.", "The remaining notes are on the crystal's structure and ground state.", "The crystal lies 11 meV per atom above another structure of this formula, one from the Materials Project in space group I4/mmm, which starts out like this one and relaxes to a lower minimum that is 2% larger in volume."]}, "run_times": {"this_property": ["r²SCAN single point with electric field gradients, 2 runs (10 atoms, spin-polarised): 48 s (1,152 k-points) and 62 s (2,560 k-points) on 16 vCPUs (AMD EPYC)."]}}